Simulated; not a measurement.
{"formula": "BaO", "space_group": "Fm-3m", "property": "quasiparticle band gap", "method": {"name": "G₀W₀ from r²SCAN, without phonons or spin–orbit coupling, but for the values that name the coupling", "program": "dft", "known_error": "In our tests on 25 oxides such as SnO₂, CaO and LaAlO₃, G₀W₀ from r²SCAN missed 12 measured band gaps by 0.4 eV on average, either way, and lay 0.3 above 13 edges of absorption."}, "notes": ["For the gap with spin–orbit coupling, each band edge is moved as the coupling moves it in r²SCAN.", "Excitons absorb light below this gap: by some tens of meV in a covalent semiconductor, by up to several tenths of an eV in an oxide, and by 1 to 4 eV where molecular ions or separate groups, such as NO₂⁻ or VO₄³⁻, hold them.", "The DFT code gives the quasiparticle levels, and our own scripts extrapolate them in plane waves and k-points and interpolate them onto a denser mesh of k-points."], "values": {"band_gap_eV": 3.84, "gap_type": "direct", "valence_top_at": "X", "conduction_bottom_at": "X", "least_direct_gap_eV": 3.84, "numerical_error_eV": 0.07, "quasiparticle_weight_at_valence_top": 0.75, "quasiparticle_weight_at_conduction_bottom": 0.84, "gap_between_the_same_states_in_r²SCAN_eV": 2.38, "gap_between_the_same_states_with_bare_exchange_eV": 11.0, "band_gap_with_spin_orbit_eV": 3.81, "least_direct_gap_with_spin_orbit_eV": 3.81}, "measured": ["Measured: band gap 3.8 eV.", "Measured: band gap 4.2 eV (single crystal).", "Measured: band gap 3.98 eV (NaCl structure, 2 K, direct, at X).", "Measured: smallest direct gap 3.98 eV (NaCl type, single crystal, 2 K, direct gap at X point)."], "structure": {"cell": {"a": 5.544}, "sites": [["Ba", "4a", 0, 0, 0], ["O", "4b", 0.5, 0.5, 0.5]], "relaxed_in": "r²SCAN", "starting_structure": "a measured one from the Crystallography Open Database"}, "ground_state": {"method": "r²SCAN", "program": "dft", "energy_above_hull_meV_per_atom": 0, "band_gap_eV": 2.38, "magnetic_order": "none"}, "notes_on_the_results": {"notes": ["On 128 k-points, with the screening and the empty bands cut off at 100 eV, G₀W₀'s gap is an unconverged 3.21 eV. Extrapolating the mesh, from 64 and 128 points, changes that by +0.02 eV. Extrapolating the basis, by runs with harder PAW files and cutoffs of up to 600 eV on a coarser mesh, changes it by +0.61 eV. The numerical error is about ±0.07 eV, mostly from the basis."]}, "run_times": {"this_property": ["G₀W₀@r²SCAN quasiparticle energies with their ground state, 6 runs (2 atoms): from 2 s (2×2×2 k-mesh, 105 bands, 100 eV screening cutoff) to 92 s (2×2×2 k-mesh, 1,430 bands, 600 eV screening cutoff) on 4 vCPUs (Intel Xeon), summing to 2.5 min.", "r²SCAN single point with band energies (2 atoms, 6×6×6 k-mesh, bands at 9 k-points): 1 s on 4 vCPUs (Intel Xeon).", "r²SCAN+SOC single point with band energies (2 atoms, 6×6×6 k-mesh, with a search for the band edges): 5 s on 4 vCPUs (Intel Xeon).", "Together these used 10 vCPU-minutes."]}}